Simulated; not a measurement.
{"formula": "Rh5ZnIn4", "space_group": "P4/mmm", "property": "relaxed structure and formation energy", "method": {"name": "r²SCAN", "program": "dft", "known_error": "On alloys and other crystals with few anions or none in our tests, it missed measured formation enthalpies by 0.05 eV per atom and volumes by 1.5% on average. Its competing phases and elements may have used any of our builds. Put on one zero, their energies agreed within 0.13 meV per atom in nine of ten, but about one magnetic run in fifty ended in another state."}, "notes": ["A learned potential took the relaxation's first steps, and DFT finished it. No distortion of lower symmetry was looked for, except any that an order of spins or orbitals brings, so the crystal may be unstable against one.", "In our tests the cohesive energies of 22 transition metals missed by 0.4 eV per atom on average, and a compound carries its elements' errors in proportion.", "The states at the Fermi level are averaged over about 0.1 eV.", "A label such as Rh1 counts that element's sites, in the structure's order.", "The formation energy is relative to fcc Rh, hcp Zn and tetragonal In.", "Our list of phases has no other structure of this formula, so none was compared."], "structure": {"cell": {"a": 3.168, "c": 15.749}, "sites": [["Rh", "1a", 0, 0, 0], ["Rh", "2g", 0, 0, 0.2048], ["Rh", "2g", 0, 0, 0.4093], ["Zn", "1d", 0.5, 0.5, 0.5], ["In", "2h", 0.5, 0.5, 0.1032], ["In", "2h", 0.5, 0.5, 0.3101]], "relaxed_in": "r²SCAN", "before_relaxation": {"source": "a calculated one from the Alexandria database", "space_group": "P4/mmm", "cell": {"a": 3.198, "c": 15.933}, "sites": [["Rh", "1a", 0, 0, 0], ["Rh", "2g", 0, 0, 0.2048], ["Rh", "2g", 0, 0, 0.4091], ["Zn", "1d", 0.5, 0.5, 0.5], ["In", "2h", 0.5, 0.5, 0.1031], ["In", "2h", 0.5, 0.5, 0.3098]]}}, "values": {"formation_energy_eV_per_atom": -0.516, "energy_above_hull_meV_per_atom": 4, "cohesive_energy_eV_per_atom": 4.34, "band_gap_eV": 0.0, "states_at_fermi_level_per_eV_per_atom": 0.24, "unenhanced_sommerfeld_coefficient_mJ_per_K2_per_mol_of_atoms": 0.56, "density_g_per_cm3": 10.92, "volume_Å3_per_atom": 15.8, "magnetic_order": "none", "dimensions_of_bonding": 3, "is_polar": false, "nearest_neighbours_Å": {"Rh–Zn": 2.66, "Rh–In": 2.73}, "neighbours": {"Rh1": "8 In at 2.77 Å and 6 Rh (4 at 3.17 and 2 at 3.23 Å)", "Rh2": "8 In (4 at 2.75 and 4 at 2.79 Å) and 6 Rh (4 at 3.17, 1 at 3.22 and 1 at 3.23 Å)", "Rh3": "4 Zn at 2.66 Å, 4 In at 2.73 Å and 6 Rh (1 at 2.86, 4 at 3.17 and 1 at 3.22 Å)", "Zn": "8 Rh at 2.66 Å and 2 In at 2.99 Å", "In1": "8 Rh (4 at 2.75 and 4 at 2.77 Å) and 6 In (4 at 3.17, 1 at 3.25 and 1 at 3.26 Å)", "In2": "8 Rh (4 at 2.73 and 4 at 2.79 Å), 1 Zn at 2.99 Å and 5 In (4 at 3.17 and 1 at 3.26 Å)"}, "shortest_distances_of_other_pairs_Å": {"Zn–Zn": 3.17}, "lowest_mixture_of_other_formulas": [{"formula": "Rh6ZnIn5", "space_group": "Cmmm", "share_of_atoms": 0.8, "formation_energy_eV_per_atom": -0.521, "structure_is_from": "Alexandria"}, {"formula": "Rh3ZnIn2", "space_group": "P4/mmm", "share_of_atoms": 0.2, "formation_energy_eV_per_atom": -0.516, "structure_is_from": "Alexandria"}], "energy_above_that_mixture_meV_per_atom": 4}, "notes_on_the_results": {"notes": ["The hull is built from a list of measured and predicted phases of these elements, in the same method. Most of those were relaxed by a learned potential and then loosely by DFT, which in a few left the potential's cell as it was. Where a further search of such a phase's structure and magnetic order ended lower and lowers the hull, that result counts.", "The relaxed crystal is itself among the listed phases, one from Alexandria.", "No lower state came from starting with parallel spins."]}, "run_times": {"relaxation_and_ground_state": ["The learned potential PET-MAD, first guess at the structure, which DFT may not use (10 atoms): 12 s on 4 vCPUs (AMD EPYC).", "r²SCAN single point, 5 runs (10 atoms): from 10 s (50 k-points, spin-polarised) to 19 s (256 k-points, spin-polarised, light settings) on 4 vCPUs (AMD EPYC), summing to 74 s.", "r²SCAN relaxation (10 atoms, 288 k-points, 5 steps): 10 s on 16 vCPUs (AMD EPYC).", "r²SCAN single point with band energies (10 atoms, 288 k-points, bands at 162 k-points): 8 s on 16 vCPUs (AMD EPYC).", "Together these used 11 vCPU-minutes."]}}